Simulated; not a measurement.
{"material": "amorphous P₀.₈Hf₀.₂O₂.₄ on GaN", "family": "amorphous insulators on GaN and silicon carbide", "design": {"channel": "GaN", "host": "P", "guest": "Hf", "share": 0.2, "nitrogen": 0}, "what": "one cell of amorphous P₀.₈Hf₀.₂O₂.₄", "formula": "Hf6O72P24", "method": "Quenched from the melt with the learned potential PET-MAD, which also gave the vibrations, and relaxed with its cell in r²SCAN (our DFT code). The gap with vibrations is from one snapshot, so its difference from the gap at rest is noisy. A gap is at Γ. It passes over one filled level for every 20 anions, and up to as many empty ones that are spread over fewer than ten atoms. The optical permittivity is from r²SCAN in VASP.", "check_against_measurements": {"summary": "Barriers for holes were compared with 18 photoemission values from three groups, mostly of simple oxides on GaN. A change of insulator within one group's values was 0.63 eV off, against 1.03 eV for predicting no change, but among the metal oxides alone it was hardly better than predicting no change. Barriers for electrons failed the same check (1.6 eV off, no better than no change), and oxynitrides, the interface's own dipole and the other properties are unchecked.", "properties": {"barrier for holes": {"bar": "missed, with an error in a change of 0.63 eV, where 0.5 was allowed and predicting no change gives 1.03", "least_change_taken_as_resolved": "0.65 eV"}}, "failed": {"barrier for electrons": "an error in a change of 1.63 eV, against a bar of 0.50 and 1.60 for predicting no change"}}, "known_limit": "Against 12 measured cases on GaN and SiC, ten of this method's conduction edges were within about 0.8 eV, as often high as low. MgO's was about 3 eV too low, and that of an oxide of Al and Ti 1.5 eV too high. So a change in the barrier for electrons between insulators was no better than predicting none.", "caveats": ["By our own rule, a cell is partly crystallised if its cations' strongest Bragg peak is over half a perfect crystal's. Glassy ones have 0.15 to 0.4 of it, and some lie between.", "The hybrid's gaps of these glasses can miss those of real films by about 2 eV either way. Silica's is 9.9 eV against a measured 8.9 (Afanas'ev and Stesmans, 2000), and MgO's barriers on GaN are 2.3 eV for holes and 0.1 for electrons, against a measured 1.2 and 2.8 (Supardan and colleagues, 2019)."], "quench_ps": 13.8, "partly_crystallised": false, "density_g_cm3": 2.701, "optical_permittivity_zz": 2.109, "gap_ev": {"r2scan": 4.897, "hse06": 5.958, "dielectric_dependent_pbe0": 9.044, "dielectric_dependent_pbe0_with_vibrations": 8.898}, "cations": {"Hf": {"anions_around": 6.0, "median_bond_angstrom": 2.088}, "P": {"anions_around": 4.0, "median_bond_angstrom": 1.553}}, "largest_force_left_ev_angstrom": 0.047, "structure_from_learned_potential": {"lattice_angstrom": [[12.153, 0.0, 0.0], [0.0, 12.153, 0.0], [0.0, 0.0, 12.153]], "sites_fractional": [["Hf", 0.457, 0.9505, 0.6391], ["P", 0.2005, 0.8783, 0.6509], ["O", 0.5585, 0.3586, 0.219], ["O", 0.9656, 0.2733, 0.4844], ["P", 0.0207, 0.0302, 0.6354], ["O", 0.153, 0.7657, 0.668], ["O", 0.7959, 0.7942, 0.6998], ["P", 0.2421, 0.4207, 0.2179], ["O", 0.9606, 0.6169, 0.8851], ["O", 0.0885, 0.5683, 0.7022], ["Hf", 0.7674, 0.08, 0.2479], ["O", 0.7285, 0.9734, 0.7332], ["O", 0.6769, 0.0148, 0.3685], ["O", 0.4456, 0.2146, 0.8135], ["P", 0.6319, 0.9097, 0.4274], ["P", 0.9062, 0.5455, 0.9703], ["O", 0.5189, 0.3786, 0.676], ["O", 0.9102, 0.4646, 0.7047], ["O", 0.8836, 0.8522, 0.0196], ["O", 0.3071, 0.2055, 0.4146], ["P", 0.9061, 0.1197, 0.9975], ["O", 0.0696, 0.1307, 0.6879], ["O", 0.5856, 0.8386, 0.6735], ["O", 0.249, 0.7711, 0.8705], ["O", 0.7265, 0.4519, 0.3086], ["O", 0.4297, 0.7198, 0.1062], ["O", 0.3132, 0.4166, 0.9495], ["O", 0.1152, 0.369, 0.9205], ["Hf", 0.1087, 0.6939, 0.8229], ["O", 0.7075, 0.2377, 0.3017], ["P", 0.8413, 0.8304, 0.1366], ["P", 0.6911, 0.0955, 0.6881], ["O", 0.8693, 0.434, 0.9061], ["P", 0.7137, 0.7001, 0.993], ["P", 0.2968, 0.89, 0.8593], ["O", 0.6372, 0.8081, 0.3645], ["O", 0.9736, 0.0695, 0.518], ["O", 0.9598, 0.5147, 0.0723], ["O", 0.0169, 0.162, 0.9533], ["P", 0.1871, 0.4521, 0.9759], ["P", 0.4787, 0.4601, 0.22], ["O", 0.1144, 0.9542, 0.5865], ["O", 0.7799, 0.9314, 0.1827], ["O", 0.6827, 0.1392, 0.1119], ["P", 0.4808, 0.6328, 0.0447], ["O", 0.7327, 0.7737, 0.897], ["O", 0.5928, 0.6557, 0.9826], ["O", 0.3557, 0.0932, 0.6705], ["O", 0.5716, 0.0725, 0.6534], ["O", 0.8632, 0.0356, 0.9157], ["P", 0.4031, 0.4813, 0.8819], ["O", 0.682, 0.1624, 0.7953], ["P", 0.7135, 0.2422, 0.05], ["P", 0.7059, 0.8656, 0.6555], ["O", 0.9045, 0.0968, 0.1185], ["O", 0.9136, 0.7726, 0.2119], ["P", 0.9824, 0.1581, 0.4278], ["O", 0.3303, 0.3001, 0.6647], ["O", 0.768, 0.1388, 0.6062], ["P", 0.2036, 0.2508, 0.3788], ["O", 0.5218, 0.9383, 0.4847], ["O", 0.9049, 0.1285, 0.3399], ["O", 0.3675, 0.4719, 0.5535], ["O", 0.1819, 0.4265, 0.1022], ["O", 0.1729, 0.5686, 0.9425], ["O", 0.939, 0.9696, 0.7], ["O", 0.4085, 0.5974, 0.9366], ["Hf", 0.0802, 0.2363, 0.8194], ["O", 0.3054, 0.8838, 0.5854], ["P", 0.8528, 0.3833, 0.7901], ["O", 0.2207, 0.5095, 0.2933], ["O", 0.4717, 0.5324, 0.3133], ["O", 0.6269, 0.2807, 0.9721], ["O", 0.2414, 0.1969, 0.8125], ["O", 0.0934, 0.3607, 0.6958], ["O", 0.5064, 0.5182, 0.1023], ["O", 0.5119, 0.4287, 0.8923], ["O", 0.0113, 0.8167, 0.84], ["O", 0.1038, 0.1618, 0.3799], ["O", 0.1525, 0.3454, 0.4534], ["P", 0.3454, 0.1931, 0.7421], ["Hf", 0.8665, 0.8789, 0.8497], ["Hf", 0.5907, 0.2983, 0.8096], ["O", 0.7411, 0.3401, 0.1296], ["O", 0.4038, 0.8882, 0.7904], ["O", 0.2091, 0.9403, 0.7634], ["O", 0.7329, 0.3828, 0.7633], ["O", 0.2001, 0.3001, 0.2575], ["O", 0.8229, 0.2242, 0.9836], ["O", 0.9916, 0.417, 0.3313], ["P", 0.6908, 0.3518, 0.2552], ["P", 0.4009, 0.4101, 0.6492], ["O", 0.2924, 0.9595, 0.9565], ["O", 0.7275, 0.7514, 0.1066], ["P", 0.0273, 0.385, 0.4396], ["O", 0.361, 0.4875, 0.762], ["P", 0.0352, 0.465, 0.6661], ["O", 0.366, 0.3962, 0.1848], ["O", 0.7811, 0.5911, 0.9869], ["O", 0.7227, 0.9025, 0.5339], ["O", 0.9146, 0.2768, 0.786], ["O", 0.0162, 0.4692, 0.5359]]}, "structure_after_r2scan": {"lattice_angstrom": [[12.39, -0.215, 0.24], [-0.215, 12.327, 0.368], [0.24, 0.368, 11.958]], "sites_fractional": [["Hf", 0.4455, 0.9817, 0.6286], ["P", 0.192, 0.9024, 0.6448], ["O", 0.5435, 0.3271, 0.2426], ["O", 0.9415, 0.2806, 0.4779], ["P", 0.0186, 0.0498, 0.6489], ["O", 0.1537, 0.7853, 0.6596], ["O", 0.7709, 0.8652, 0.7359], ["P", 0.2441, 0.4249, 0.2268], ["O", 0.9825, 0.6032, 0.8998], ["O", 0.0798, 0.5859, 0.6858], ["Hf", 0.7651, 0.0584, 0.2521], ["O", 0.7373, 0.0378, 0.6295], ["O", 0.6687, 0.9888, 0.3751], ["O", 0.4473, 0.2201, 0.803], ["P", 0.6162, 0.8815, 0.435], ["P", 0.9353, 0.5282, 0.9943], ["O", 0.5327, 0.3959, 0.6706], ["O", 0.9102, 0.4727, 0.728], ["O", 0.8991, 0.8453, 0.0381], ["O", 0.2806, 0.2134, 0.4268], ["P", 0.8991, 0.1114, 0.0036], ["O", 0.0732, 0.1515, 0.6867], ["O", 0.5796, 0.9192, 0.705], ["O", 0.2392, 0.7812, 0.8694], ["O", 0.7277, 0.4267, 0.2208], ["O", 0.4716, 0.7, 0.1149], ["O", 0.3274, 0.4108, 0.955], ["O", 0.1328, 0.3574, 0.9396], ["Hf", 0.1129, 0.6952, 0.8153], ["O", 0.7108, 0.2172, 0.2647], ["P", 0.8529, 0.8132, 0.1574], ["P", 0.6732, 0.1445, 0.586], ["O", 0.8982, 0.4182, 0.9349], ["P", 0.7464, 0.6705, 0.0152], ["P", 0.2813, 0.9025, 0.855], ["O", 0.6165, 0.7862, 0.3701], ["O", 0.9514, 0.0857, 0.5416], ["O", 0.9963, 0.4979, 0.091], ["O", 0.0084, 0.1565, 0.9529], ["P", 0.2043, 0.4489, 0.975], ["P", 0.4776, 0.434, 0.2413], ["O", 0.1013, 0.9758, 0.5881], ["O", 0.7925, 0.908, 0.2051], ["O", 0.6766, 0.0873, 0.106], ["P", 0.5126, 0.6091, 0.0592], ["O", 0.774, 0.737, 0.909], ["O", 0.6302, 0.6183, 0.0022], ["O", 0.3491, 0.1199, 0.6605], ["O", 0.5541, 0.1086, 0.5817], ["O", 0.8544, 0.0249, 0.9318], ["P", 0.4275, 0.472, 0.8928], ["O", 0.681, 0.214, 0.6894], ["P", 0.6887, 0.1864, 0.0263], ["P", 0.6942, 0.9173, 0.6572], ["O", 0.9001, 0.0888, 0.1281], ["O", 0.9204, 0.7515, 0.2323], ["P", 0.9594, 0.1643, 0.4351], ["O", 0.341, 0.3279, 0.6648], ["O", 0.7314, 0.1946, 0.4866], ["P", 0.1812, 0.2567, 0.3886], ["O", 0.5089, 0.9126, 0.4935], ["O", 0.8924, 0.1197, 0.3493], ["O", 0.389, 0.5089, 0.5616], ["O", 0.2016, 0.4474, 0.1059], ["O", 0.1938, 0.5579, 0.9178], ["O", 0.9467, 0.9896, 0.7328], ["O", 0.4441, 0.5821, 0.9497], ["Hf", 0.0847, 0.2461, 0.825], ["O", 0.2939, 0.9244, 0.5743], ["P", 0.8619, 0.3821, 0.8194], ["O", 0.2306, 0.5103, 0.3022], ["O", 0.4777, 0.4995, 0.3364], ["O", 0.6241, 0.1834, 0.9235], ["O", 0.2427, 0.2119, 0.81], ["O", 0.0932, 0.3825, 0.7111], ["O", 0.5163, 0.4933, 0.1215], ["O", 0.5247, 0.4061, 0.9036], ["O", 0.0095, 0.8047, 0.8356], ["O", 0.0815, 0.1697, 0.3884], ["O", 0.1311, 0.3472, 0.4628], ["P", 0.3461, 0.2129, 0.7356], ["Hf", 0.8776, 0.8745, 0.8685], ["Hf", 0.5974, 0.296, 0.7932], ["O", 0.6608, 0.2951, 0.0801], ["O", 0.3855, 0.9087, 0.7802], ["O", 0.1949, 0.953, 0.762], ["O", 0.7416, 0.3846, 0.8158], ["O", 0.182, 0.3099, 0.2641], ["O", 0.8127, 0.2069, 0.989], ["O", 0.9893, 0.4401, 0.3347], ["P", 0.6731, 0.3221, 0.2117], ["P", 0.4192, 0.4351, 0.6517], ["O", 0.2754, 0.9665, 0.9529], ["O", 0.7448, 0.731, 0.1225], ["P", 0.0132, 0.3925, 0.4429], ["O", 0.3929, 0.4982, 0.7723], ["P", 0.0288, 0.4775, 0.6716], ["O", 0.3628, 0.384, 0.2044], ["O", 0.8159, 0.5685, 0.0264], ["O", 0.697, 0.8615, 0.5435], ["O", 0.9175, 0.2794, 0.7957], ["O", 0.9988, 0.4656, 0.5448]]}, "run_times": ["r²SCAN and HSE06 on the channel's crystal in our DFT code (4 atoms): 11 s on 16 vCPUs (Intel Xeon).", "melt, quench and vibrations of the glass with PET-MAD, 6 runs (102 atoms): 901 to 1,815 s each on 4 vCPUs (AMD EPYC, Intel Xeon).", "r²SCAN relaxation of the glass in our DFT code, 6 runs (102 atoms): 179 to 1,545 s each on 16 vCPUs (AMD EPYC, Intel Xeon).", "levels of the glass in our DFT code, once with HSE06 and twice with dielectric-dependent PBE0, 6 runs (102 atoms): 426 to 597 s each on 16 vCPUs (Intel Xeon).", "melt and quench of the insulator on the channel with PET-MAD, 10 runs (296 atoms): 1,291 to 1,696 s each on 16 vCPUs (AMD EPYC, Intel Xeon).", "r²SCAN relaxation of the stack in our DFT code, 10 runs (386 atoms): 593 to 1,835 s each on 16 vCPUs (AMD EPYC, Intel Xeon)."]}